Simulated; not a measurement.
{"formula": "K2La(NO3)5·2H2O", "space_group": "Fdd2", "property": "lattice thermal conductivity", "of": {"temperature_K": 600}, "method": {"name": "the phonons' Boltzmann equation with three-phonon, four-phonon and isotope scattering, and wave-like tunnelling between branches, on forces from r²SCAN", "program": "The DFT code, phono3py 4.13 and FourPhonon 1.3, with our own scripts for the force constants", "known_error": "In our tests near 300 K, some in PBEsol, crystals that were too anharmonic for this method or had imaginary modes came out at 0.3 to 4 times the measured value."}, "notes": ["The crystal is taken as perfectly ordered, and any mixing of its elements on one kind of site, as in a solid solution, would usually lower the conductivity, and greatly if their masses differ widely.", "An element's sites are numbered in the order in which the structure lists them.", "Wavevectors q are in the reciprocal axes of the conventional cell.", "The remaining notes are on the crystal's structure and ground state.", "The gap in r²SCAN is typically 20 to 30% too narrow, by our tests."], "caution": "Some of these results are doubtful; see the notes after them.", "values": {"conductivity_W_per_m_K": null}, "structure": {"cell": {"a": 11.292, "b": 21.328, "c": 12.326}, "sites": [["K", "16b", 0.057, 0.1022, 0], ["La", "8a", 0, 0, 0.5161], ["N", "8a", 0, 0, 0.7704], ["N", "16b", 0.0131, 0.2403, 0.3268], ["N", "16b", 0.0582, 0.0748, 0.3065], ["H", "16b", 0.0335, 0.3527, 0.9742], ["H", "16b", 0.067, 0.1418, 0.556], ["O", "8a", 0, 0, 0.8704], ["O", "16b", 0.0101, 0.3761, 0.0386], ["O", "16b", 0.0264, 0.2111, 0.7801], ["O", "16b", 0.0417, 0.4546, 0.2173], ["O", "16b", 0.0468, 0.4386, 0.8353], ["O", "16b", 0.0634, 0.2996, 0.858], ["O", "16b", 0.078, 0.1026, 0.221], ["O", "16b", 0.1093, 0.3089, 0.6191], ["O", "16b", 0.119, 0.2321, 0.3412]], "relaxed_in": "r²SCAN", "starting_structure": "a calculated one from the Materials Project"}, "ground_state": {"method": "r²SCAN", "program": "dft", "energy_above_hull_meV_per_atom": 0, "magnetic_order": "none"}, "notes_on_the_results": {"notes": ["The conductivity isn't settled, since at 600 K the calculated widths of its phonons are on average 59.1% of their frequencies, counting none as over 100%, and we trust this perturbation theory only up to 8%. Without four-phonon scattering, whose calculated rates are unsure once they are so high, the mean width would be 9.8%. The fitted force constants give no imaginary phonon.", "The solution itself came to 1.21 W/(m K), as a mean over directions. That and the figures below may be far off, and count as no values. In our tests, crystals that were too anharmonic mostly came out at 0.4 to 0.9 times their measured conductivities, but CuI at 4 times. The force constants were fitted to the forces in 70 randomly displaced supercells, with Born charges found by perturbation theory with r²SCAN.", "By direction, the solution came to 1.47 W/(m K) along a, 0.94 along b and 1.22 along c.", "The heat capacity is 2.55 MJ/(m³ K). In displacements as large as classical thermal motion's, the cubic forces are 21% of the harmonic ones. The strongest bonds set that figure, which says little of a loosely held atom. Over all the modes, most of which carry little heat, the phonons' widths are on average 59.1% of their frequencies, and would be 9.8% without four-phonon scattering. Four-phonon collisions make 69% of the scattering of those that carry the heat.", "Half of the heat is carried by phonons below 21 cm⁻¹, and nine tenths below 102, in a spectrum that reaches 3598 and whose widest gap runs from 1683 to 3552. Half is carried by free paths of over 1.5 nm, in modes that hold 0.19% of the heat capacity. Half is carried by phonons that are faster than 1.7 km/s, and half by those that live longer than 0.78 ps. These medians follow whichever modes still carry the heat, so more scattering can raise them.", "By frequency, in steps of 25 cm⁻¹ from zero, the shares of the heat are 63, 22, 3, 2, 1, 1, 1, 1, 2 and 1%, with 4% above 250. By branch, counted from the lowest at each wavevector, the first 6 carry 35, 30, 16, 1, 2 and 0%, and the other 168 together 15%.", "These are the 8 modes with the largest shares of the heat on this mesh of 180 wavevectors, each with its number of equivalent wavevectors, its frequency, speed and lifetime, and their joint share: branch 1 at q = (1/5, 1/3, 0), ×4, 13 cm⁻¹, 1.7 km/s, 3.4 ps, 5.9%; branch 3 at q = (0, 1/3, 0), ×2, 20 cm⁻¹, 3.7 km/s, 1.5 ps, 5.9%; branch 1 at q = (0, 1/3, 0), ×2, 10 cm⁻¹, 1.8 km/s, 5.8 ps, 5.6%; branch 1 at q = (1/5, 0, 0), ×2, 9 cm⁻¹, 1.5 km/s, 6.5 ps, 5.0%; branch 2 at q = (0, 1/3, 0), ×2, 11 cm⁻¹, 2.1 km/s, 3.1 ps, 4.2%; branch 2 at q = (0, 0, 1/3), ×2, 17 cm⁻¹, 1.8 km/s, 1.9 ps, 3.5%; branch 2 at q = (1/5, 1/3, 0), ×4, 15 cm⁻¹, 1.9 km/s, 1.6 ps, 3.3%; branch 1 at q = (1/5, 1/3, 1/3), ×8, 21 cm⁻¹, 1.6 km/s, 0.79 ps, 2.8%. The modes nearest Γ also stand for the longer waves that the mesh misses, so their shares, and those of the lowest frequencies, depend on the mesh. The four-phonon rates are sampled at random, so the lifetime and share of a mode that is scattered mostly that way can be far off.", "It would be 7% higher without four-phonon scattering, the same with one isotope of each element, and the same by relaxation times. Tunnelling between modes gives 98% of it, or 1.2 W/(m K), which is left out of the shares of the heat above. In grains of 100 nm, whose walls scatter every phonon, it is 1.21 W/(m K), or 100% as much. That includes 1.2 W/(m K) of tunnelling, which was calculated again with the walls' scattering added to the modes' widths. Of the heat in those grains, tunnelling aside, half is carried below 21 cm⁻¹ and nine tenths below 109, and the lowest three branches carry 81%. With tunnelling, the conductivity within such a grain is 1.47 W/(m K) along a, 0.94 along b and 1.22 along c. Tunnelling isn't calculated again for the mean values without four-phonon scattering and with one isotope of each element, but is held at 1.2 W/(m K).", "By the fitted force constants, the lowest optical mode at Γ is 37 cm⁻¹, with 68% of its kinetic energy on O (18% on O1 and 17% on O4) and 17% on N; and the lowest mode of the waves that double the cell, at the zone-boundary point q = (0, 1, 0), is 28 cm⁻¹, moving the atoms mostly along c, with 51% of its kinetic energy on O, 21% on La, 14% on K and 13% on N. Under 40 cm⁻¹ the fit can be off by tens of cm⁻¹, and can hide a weak instability. A mode can be low because its atoms are heavy, so these shares needn't show which atom is held most loosely.", "At 600 K its phonons are strongly damped. Heat then also shifts their frequencies, which is left out, and can change the value by a third or more. The widths and the four-phonon share may be too high, and the conductivity too low, since the crystal has stiff bonds, with phonons up to 3598 cm⁻¹, and where such bonds swing, as in a molecular ion, this method can overstate four-phonon scattering. Hydrogen's zero-point motion is large, and its effect on the force constants is left out. In our test, r²SCAN gave LiH 1.5 times its measured conductivity, and NaH 3 times a pressed pellet's.", "A separate calculation of its harmonic spectrum, by frozen waves, found no imaginary mode at its own wavevectors."]}, "run_times": {"this_property": ["Drawing of randomly displaced supercells: 12 s on 4 vCPUs (AMD EPYC).", "r²SCAN single point, 74 runs: from 6 s (174 atoms, 1 k-point) to 85 s (290 atoms, 2 k-points) on 16 vCPUs, summing to 38 min.", "r²SCAN DFPT permittivity and Born charges with their ground state (58 atoms, 16 k-points, further k-points of its own for the field's response): 43 s on 16 vCPUs (Intel Xeon).", "phono3py and FourPhonon, phonon Boltzmann transport with three-phonon scattering and randomly sampled four-phonon processes, after a fit of force constants to given forces (58 atoms, 180 three-phonon q-points): 67 min on 32 vCPUs (Intel Xeon).", "Together these used 46 vCPU-hours."]}}